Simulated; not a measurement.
{"fragment": "CH3", "formula": "CH3", "covered_by": "Si*, 14 in the cell, or 13.4 a nm²", "face": "δ-Ni₂Si(100)", "about": "Part of a network of reactions for the thermal atomic layer deposition of Ni2Si on itself. The slab was cut from the crystal at rev-vdW-DF2's lattice (a = 5.016, b = 3.715, c = 7.040 Å), and is 6.9 Å thick, with its lowest 44% of atoms held and Ni outermost. In rev-vdW-DF2 it had the lowest surface energy, by only 1 to 3%, of 57 endings of 9 low-index faces that aren't polar, each in its smallest cell, at chemical potentials midway between those of the film's equilibria with its two neighbouring solids. In rev-vdW-DF2's tests of this slab with Cl, CO and an adatom, a finer k-mesh than the energies' moved an energy of adsorption by up to 0.007 eV (0.5%), a wider cell (where the site was the same) by 0.009 eV (0.7%), and more held layers by 0.07 eV (5.0%), where the percentages are of those energies' mean size. The film is taken to be this form of the crystal, though it may grow in another, or be amorphous.", "method": "Plane-wave PAW DFT in our DFT code. rev-vdW-DF2 made the structures and vibrations, from starts that learned potentials proposed, and r²SCAN+rVV10, optB88-vdW and RPBE are single points on those structures. optB88-vdW is close kin to rev-vdW-DF2, so their agreement shows little. RPBE has no dispersion, so it binds large fragments too weakly, to the slab and to each other. A star marks what is adsorbed. Energies are electronic, with no zero-point energy unless they say so. PET-MAD ran with D3 dispersion. The slab is Ni48Si24, with its lowest 32 atoms held, in a cell of 1.05 nm² by 25 Å, with a dipole correction. Its k-mesh is 2×2 shifted for structures and 3×3 for energies, which are extrapolated from a Gaussian smearing of 0.2 eV. Each energy had a search for lower electronic states. rev-vdW-DF2's also tested for a magnet, and the other methods have spin only where it found one. In a bond or a structure the slab's atoms are marked (s) and the layer's (l), and z is from the slab's highest atom under the layer alone. Atoms count as bonded within 1.22 times the sum of their covalent radii plus 0.1 Å, and hollows of different stacking aren't told apart. Wavenumbers are with the slab held still, so by the reduced mass the stretch of a bond to one of its atoms is too low, by up to about half where that atom is much the lighter. The layer is held still too, so the stretch of a heavy atom's bond to one of its light atoms can be several times too low. The layer serves as the surface. Its atoms stay near their places in the lowest arrangement found in which all touch the slab, and none of the slab's moves by over about 1.8 Å. Each energy is taken against that layer alone. Whatever the equation names is added to the whole layer. Whether such a layer would form, or last at a process's temperature, isn't tested here.", "the_layer_alone_in_rev-vdW-DF2": {"copies_by_their_bonds": {"Si to 2 Ni": 4, "Si to 3 Ni and 2 Si": 4, "Si to 2 Ni and 1 Si": 2, "Si to 3 Ni and 1 Si": 2, "Si to 1 Ni": 2}, "contacts_of_bonding_length_between_copies": {"Si–Si": 18}}, "known_errors": ["Against 9 binding energies of H, O and small molecules on Ru, Rh and Ir, derived from measurements, the mean absolute error was 0.33 eV (29% of the mean size) in rev-vdW-DF2, 0.49 (43%) in r²SCAN+rVV10, 0.33 (29%) in optB88-vdW and 0.29 (25%) in RPBE. In rev-vdW-DF2, all of them were too strong. RPBE's error is mostly that of NH₃ and two alkanes, which it binds too weakly or not at all. In rev-vdW-DF2, 7 differences between them of over 0.2 eV (0.61 on average) were 25% off, and 100% had the right sign. So rev-vdW-DF2 missed our pass mark (0.2 eV and 25%, with differences under 50% off and 85% right in sign). Trends between faces are barely tested. No measured case had a halogen, a precursor or a large ligand, or was on Mo or a compound.", "That check is of clean faces. Among spectators only two values were checked, water's binding among O on Ru and CO's barrier to burning among O on Rh (with 0.44 of a layer, against the measured 0.5), and the mean absolute error was 0.18 eV (20% of the mean size) in rev-vdW-DF2, 0.33 (37%) in r²SCAN+rVV10, 0.18 (21%) in optB88-vdW and 0.27 (30%) in RPBE. These are too few for a pass.", "A lower arrangement may exist. A fragment that is no step's reactant has seldom had such a start.", "Of 161 random states and tops on covered faces, a search twice as long from another seed found one lower by over 0.1 eV for 29 (18%), by 1.12 eV at most, and only a higher one for 25. It found one for 1 of the 2 that had none.", "In 14 random cases with no spin in the narrower cells, VASP's r²SCAN+rVV10 gave the saddles' heights over their two ends within 0.008 eV of this program's on average (1.0% of their mean size), and 0.04 eV at worst."], "search": "The learned potential PET-MAD relaxed 32 starts, and then 16 changes to the lowest. Another learned potential relaxed the lowest again, with more starts. DFT relaxed 2 of the proposed structures.", "reaction": "CH3(g) → CH3*", "its_energy_eV": {"covered": {"rev-vdW-DF2": -3.0, "r²SCAN+rVV10": -3.17, "optB88-vdW": -2.93, "RPBE": -2.62, "range": "0.55 eV, 19% of their mean size (0.24 eV without RPBE)", "signs": "agree"}, "clean": {"rev-vdW-DF2": -2.18, "r²SCAN+rVV10": -2.15, "optB88-vdW": -2.11, "RPBE": -1.64}}, "rise_from_the_clean_face_eV": {"rev-vdW-DF2": -0.82, "r²SCAN+rVV10": -1.02, "optB88-vdW": -0.82, "RPBE": -0.99, "range": "0.20 eV, 22% of their mean size (0.20 eV without RPBE)", "signs": "agree"}, "in_rev-vdW-DF2": {"bonded": "C to 1 Si", "bonded_on_the_clean_face": "C to 1 Ni and 1 Si; H to 1 Ni", "bonds_to_the_slab_Å": {"C1–Si(l)": [1.89]}, "own_bonds_Å": {"C1–H2": 1.1, "C1–H3": 1.1, "C1–H4": 1.1}, "bader_charge_e": -0.64, "bader_charges_e": {"C1": -0.72, "H2": 0.03, "H3": 0.02, "H4": 0.03}, "work_function_eV": {"the_layer_alone": 4.92, "with_it": 4.57}, "structure_Å": "C1 0.00 0.00 3.25; H2 -0.83 -0.25 3.93; H3 0.72 -0.83 3.25; H4 0.50 0.90 3.64; Si(l) -0.69 0.33 1.53"}, "notes_on_the_results": {"doubts": ["CH3* moves an atom of the slab or the layer by 0.83 Å, so it doesn't simply lie on the face as that was cut."]}, "run_times": ["a search for a fragment's layers with the learned potential PET-MAD (97 atoms): 3,870 s on 16 vCPUs (AMD EPYC).", "anneals by molecular dynamics, and relaxations with a learned potential, and not DFT (86 atoms): 100 s on one shared H100.", "relaxations with a learned potential, and not DFT, 2 runs (86 to 90 atoms): 1 to 15 s each on one shared H100.", "rev-vdW-DF2 relaxation of a slab in our DFT code, 7 runs (86 to 90 atoms): 56 to 339 s each on 16 vCPUs (AMD EPYC, Intel Xeon).", "rev-vdW-DF2 single point on a slab in our DFT code, with a search for lower electronic states, 4 runs (86 to 90 atoms): 45 to 583 s each on 16 vCPUs (AMD EPYC, Intel Xeon).", "a search for a fragment's poses with the learned potential PET-MAD (90 atoms): 212 s on 16 vCPUs (AMD EPYC).", "r²SCAN+rVV10 single point on a slab in our DFT code, with a search for lower electronic states, 2 runs (86 to 90 atoms): 115 to 417 s each on 16 vCPUs (AMD EPYC, Intel Xeon).", "optB88-vdW single point on a slab in our DFT code, with a search for lower electronic states, 2 runs (86 to 90 atoms): 66 to 145 s each on 16 vCPUs (Intel Xeon).", "RPBE single point on a slab in our DFT code, with a search for lower electronic states, 2 runs (86 to 90 atoms): 58 to 62 s each on 16 vCPUs (AMD EPYC, Intel Xeon).", "rev-vdW-DF2 force constants of an adsorbate by finite differences in our DFT code (90 atoms): 569 s on 16 vCPUs (Intel Xeon)."]}